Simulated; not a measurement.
{"material": "amorphous C₆₁B₂₅H₁₄ at 2.478 g/cm³", "nominal_atomic_percent": {"B": 25.0, "C": 61.0, "H": 14.0}, "how_its_cells_were_made": "Learned potentials (NEPs) cooled 6 melts of about 110 atoms (starting temperature 4000 K) at 35 to 140 K/ps, at the stated density. Of several coolings of each, the amorphous one of lowest energy was annealed by the learned potential PET-MAD. The amorphous ones were 5 from NEP89. VASP, in r²SCAN+rVV10 without spin, then relaxed each glass's atoms at 0 K. Springs hindered gas molecules from forming while it was hot. The density is an input. So fast a quench leaves far more dangling bonds than a real film has, and the composition may really crystallise or unmix.", "remarks": ["Some of these results are doubtful; see the notes after them."], "cell": "Number 1 of 5. One cell's values scatter about the glass's.", "atoms_in_the_cell": {"B": 27, "C": 66, "H": 15}, "structure": {"method": "A learned potential's quench, last relaxed in r²SCAN+rVV10 by our DFT code.", "cubic_cell_side_angstrom": 9.033, "positions_angstrom": {"B": [[6.13, 5.26, 4.3], [6.66, 6.07, 7.49], [7.01, 7.21, 2.15], [5.46, 2.14, 1.64], [6.52, 2.81, 3.7], [4.47, 4.41, 6.09], [3.33, 4.09, 8.24], [3.81, 2.03, 7.54], [6.83, 1.41, 1.1], [7.22, 8.28, 8.04], [8.82, 6.98, 6.46], [2.04, 1.44, 5.68], [8.16, 0.67, 2.09], [4.21, 4.27, 1.45], [7.92, 5.23, 2.3], [7.6, 1.35, 4.64], [0.0, 3.74, 8.59], [4.97, 5.55, 2.4], [6.26, 0.22, 3.79], [0.39, 7.4, 1.58], [5.08, 6.74, 8.76], [4.97, 1.37, 5.75], [2.18, 5.99, 2.78], [2.91, 8.92, 1.1], [5.67, 8.88, 1.29], [6.76, 2.69, 5.65], [2.6, 6.61, 7.76]], "C": [[0.42, 8.87, 1.99], [8.57, 6.22, 8.98], [0.65, 5.22, 8.83], [7.23, 4.05, 1.52], [8.12, 6.53, 1.28], [1.58, 5.78, 5.15], [8.0, 0.33, 5.87], [5.63, 8.13, 4.51], [8.45, 3.67, 7.12], [8.74, 4.6, 6.11], [2.14, 1.14, 3.22], [1.34, 2.05, 1.08], [5.55, 0.49, 6.85], [5.9, 6.47, 6.2], [1.13, 5.51, 3.83], [5.77, 8.17, 8.85], [8.33, 0.42, 8.35], [2.9, 7.41, 6.48], [1.47, 5.49, 7.54], [3.62, 0.68, 8.28], [2.74, 6.47, 5.38], [3.76, 8.23, 3.04], [1.71, 5.22, 0.92], [2.58, 7.46, 0.53], [4.43, 7.66, 4.06], [6.92, 2.77, 2.23], [8.91, 8.23, 5.56], [5.0, 4.23, 7.53], [6.18, 7.7, 5.72], [5.93, 5.07, 8.36], [3.82, 4.23, 2.92], [5.18, 3.22, 0.59], [5.0, 5.65, 5.35], [6.0, 1.63, 4.57], [8.57, 1.2, 6.98], [6.9, 3.94, 4.71], [4.3, 1.47, 2.39], [3.63, 3.22, 3.88], [6.87, 8.77, 2.44], [8.2, 4.54, 4.78], [3.58, 6.43, 8.95], [2.3, 4.32, 7.23], [4.96, 0.09, 8.01], [0.2, 2.43, 0.46], [0.86, 8.54, 4.66], [3.77, 3.28, 5.26], [8.84, 5.1, 3.64], [1.58, 0.75, 4.4], [1.72, 6.66, 1.49], [3.34, 1.96, 3.19], [6.79, 8.74, 6.56], [1.05, 1.41, 6.88], [3.91, 6.36, 4.53], [6.26, 4.2, 0.49], [3.67, 5.7, 3.19], [6.38, 5.94, 2.94], [4.21, 0.05, 1.95], [4.6, 3.08, 8.27], [8.13, 1.4, 0.42], [8.0, 6.86, 7.82], [3.52, 2.01, 5.99], [0.65, 5.7, 6.29], [3.2, 5.03, 0.45], [8.12, 1.93, 3.16], [7.81, 2.48, 6.71], [1.64, 0.72, 1.81]], "H": [[1.99, 3.75, 6.37], [1.48, 7.72, 4.34], [2.82, 0.09, 7.88], [3.41, 1.06, 0.27], [1.41, 0.44, 7.23], [1.38, 2.06, 7.67], [2.21, 2.71, 1.07], [1.45, 4.45, 1.65], [1.82, 7.73, 8.73], [8.96, 2.61, 3.18], [3.87, 7.88, 6.46], [2.74, 7.87, 2.96], [0.26, 8.95, 8.54], [0.41, 8.48, 3.06], [2.14, 8.18, 6.33]]}}, "density": {"method": "It's an input.", "g_per_cm3": 2.48}, "pressure": {"method": "The static pressure at that density, in r²SCAN+rVV10 by our DFT code.", "known_error": "It was within 1.5 GPa of VASP's in 19 films. It depends on the quench, and isn't a prediction of a deposited film's stress.", "caution": "Some of these results are doubtful; see the notes after them.", "gpa": 11.0, "notes_on_the_results": {"caution": ["At this density the quenched network is strongly compressed, so the values below aren't those of a film that is free of stress."]}}, "thermal_conductivity": {"method": "Calculated by the harmonic theory of Allen and Feldman, in r²SCAN+rVV10 without spin, by our plane-wave PAW DFT code. That relaxed the cell's atoms again at its volume, to 0.003 eV/Å, and found its force constants by perturbation theory, at 500 eV and the k-point (¼, ¼, ¼). They were interpolated to 4×4×4 wavevectors. The long-ranged forces of the Born charges are left out in this cell, where the filled and empty levels at that k-point, which may be a defect's, lie within 0.5 eV, and the levels there are smeared by 0.05 eV. A mode's diffusivity sums its couplings to the others by the heat flux, and we gave that sum's delta function a Gaussian's standard deviation of 2.6 meV, which is four spacings of the lower half of the modes. The modes have Bose–Einstein statistics, and the structure is frozen at every temperature. Anharmonicity, the long free paths of sound waves, any electrons' heat and a film's interfaces are left out.", "known_error": "It failed its check, and can read far too low. For 17 films of silicon nitride, silicon and carbon at room temperature, it gave a median 0.7 of the measured value, and 0.4 to 1.0 for eight in ten. It told them apart no better than one constant does. Hydrogenated silicon came out at a third of the measured value, and a bulk diamond-like carbon at under a tenth. Three carbon films read 0.8 to 1.5 at room temperature, and 0.4 to 0.9 at 100 K.", "cautions": ["Some of these results are doubtful; see the notes after them."], "at_300_k_w_per_m_k": 1.75, "along_x_y_and_z_at_300_k_w_per_m_k": [1.65, 1.65, 1.94], "by_temperature_w_per_m_k": {"100 K": 0.432, "150 K": 0.803, "200 K": 1.16, "250 K": 1.48, "300 K": 1.75, "400 K": 2.13, "500 K": 2.39, "600 K": 2.55}, "notes_on_the_results": {"cautions": ["In this cell, halving or doubling the Gaussian changes the value at 100 K by 25%."]}}, "notes_on_the_results": {"remarks": ["1 of the 6 melts ended with crystallites or stacked layers, and is left out."]}, "run_times": ["r²SCAN+rVV10 relaxation, perturbation theory and Allen–Feldman sums in our DFT code (108 atoms): 293 s on 16 vCPUs (Intel Xeon)."]}